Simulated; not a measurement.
{"formula": "NaBa3PaO6", "space_group": "R-3c", "property": "relaxed structure and formation energy", "method": {"name": "r²SCAN", "program": "dft", "known_error": "On compounds of Pa to Cm in our tests, with or without rVV10, it missed over 50 measured formation enthalpies by 0.07 to 0.08 eV per atom and 147 volumes by 2.2% on average. Its competing phases and elements may have used any of our builds. Put on one zero, their energies agreed within 0.13 meV per atom in nine of ten, but about one magnetic run in fifty ended in another state."}, "notes": ["A learned potential took the relaxation's first steps, and DFT finished it. No distortion of lower symmetry was looked for, except any that an order of spins or orbitals brings, so the crystal may be unstable against one.", "The values with spin–orbit coupling rest on a further run, with no atom moved. All the others leave it out. With Pa to Cm we haven't tested the coupling's effect on the formation energy against measurement, and it can differ much between functionals and between programs.", "The hull is built from a list of measured and predicted phases of these elements, in the same method. Most of those were relaxed by a learned potential and then loosely by DFT, which in a few left the potential's cell as it was.", "In our tests the cohesive energies of Th to Cm missed by up to 1 eV per atom.", "The formation energy is relative to bcc Na, bcc Ba, tetragonal Pa and O₂ molecules.", "Our list of phases has no other structure of this formula, so none was compared.", "Few compounds of Pa have been made, so a missing competing phase is likelier than usual.", "Protactinium has no stable isotope, so this crystal is radioactive.", "Where empty 5f levels set the gap, that in r²SCAN can be far narrower than a hybrid functional's, and we haven't tested it against measurement.", "With spin–orbit coupling a gap in r²SCAN is usually too narrow, so it needn't be nearer the real one than the gap without."], "values": {"formation_energy_eV_per_atom": -3.132, "energy_above_hull_meV_per_atom": 0, "cohesive_energy_eV_per_atom": 5.91, "band_gap_eV": 3.95, "gap_is_direct": false, "least_direct_gap_eV": 3.97, "density_g_per_cm3": 6.3, "volume_Å3_per_atom": 18.27, "magnetic_order": "none", "formation_energy_with_spin_orbit_eV_per_atom": -3.143, "band_gap_with_spin_orbit_eV": 3.71, "least_direct_gap_with_spin_orbit_eV": 3.71, "dimensions_of_bonding": 3, "is_polar": false, "nearest_neighbours_Å": {"Pa–O": 2.19, "Na–O": 2.54, "Ba–O": 2.63}, "neighbours": {"Na": "6 O at 2.54 Å [distorted NaO₆ trigonal prism]", "Ba": "8 O (6 at 2.63 to 2.87 and 2 at 3.26 Å)", "Pa": "6 O at 2.19 Å [PaO₆ octahedron]", "O": "1 Pa at 2.19 Å, 1 Na at 2.54 Å and 4 Ba (3 at 2.63 to 2.87 and 1 at 3.26 Å)"}, "shortest_distances_of_other_pairs_Å": {"Na–Pa": 3.06, "Ba–Pa": 3.65, "Na–Ba": 3.67}, "lowest_mixture_of_other_formulas": [{"formula": "Ba4Pa2O9", "space_group": "P2_1/c", "share_of_atoms": 0.545, "formation_energy_eV_per_atom": -3.489, "structure_is_by_analogy": true}, {"formula": "BaO", "space_group": "Fm-3m", "share_of_atoms": 0.255, "formation_energy_eV_per_atom": -2.759, "structure_is_from": "the Materials Project"}, {"formula": "Na5PaO5", "space_group": "C2/m", "share_of_atoms": 0.2, "formation_energy_eV_per_atom": -2.406, "structure_is_from": "Alexandria"}], "energy_above_that_mixture_meV_per_atom": -46}, "structure": {"cell": {"a": 10.667, "c": 12.235}, "sites": [["Na", "6a", 0, 0, 0.25], ["Ba", "18e", 0.3436, 0, 0.25], ["Pa", "6b", 0, 0, 0], ["O", "36f", 0.029, 0.1805, 0.3971]], "relaxed_in": "r²SCAN", "before_relaxation": {"source": "a guess, made by putting other elements into another crystal's structure, and relaxing or resizing it with learned potentials", "space_group": "R-3c", "cell": {"a": 10.663, "c": 12.266}, "sites": [["Na", "6a", 0, 0, 0.25], ["Ba", "18e", 0.3423, 0, 0.25], ["Pa", "6b", 0, 0, 0], ["O", "36f", 0.031, 0.1812, 0.3975]]}}, "notes_on_the_results": {"notes": ["Through its 6 O, Na shares faces with 2 Pa, edges with 9 Ba, and corners with 6 Ba. Through its 8 O, Ba shares faces with 4 Ba and 2 Pa, edges with 3 Na and 4 Ba, and corners with 2 Na, 4 Ba and 2 Pa. Through its 6 O, Pa shares faces with 2 Na and 6 Ba, and corners with 6 Ba.", "The relaxed crystal is itself among the listed phases, one built by analogy with a form of NaBa₃TaO₆.", "No moments survive from a start with parallel spins.", "The band gap is indirect, from a point near k = (0.44, 0, 0.39) to the zone-boundary point k = (0.5, 0.5, 0). The least direct gap lies at a point near k = (0.42, 0, 0.28). Here k is in the reciprocal axes of the conventional cell."]}, "run_times": {"relaxation_and_ground_state": ["The learned potential PET-MAD, first guess at the structure, which DFT may not use (22 atoms): 12 s on 4 vCPUs (Intel Xeon).", "r²SCAN single point, 3 runs (22 atoms): from 10 s (3×3×3 k-mesh) to 15 s (108 k-points) on 4 vCPUs (AMD EPYC), summing to 40 s.", "r²SCAN relaxation (22 atoms, 3×3×3 k-mesh, 5 steps): 18 s on 4 vCPUs (AMD EPYC).", "r²SCAN single point with band energies, 3 runs (22 atoms, 3×3×3 k-mesh): from 8 s (bands at 24 k-points) to 8 s (bands at 22 k-points) on 16 vCPUs (AMD EPYC), summing to 24 s.", "r²SCAN+SOC single point with band energies, 2 runs (22 atoms, 3×3×3 k-mesh): 14 s (bands at 9 k-points) and 16 s (with a search for the band edges over many further k-points) on 16 vCPUs.", "Together these used 19 vCPU-minutes."]}}